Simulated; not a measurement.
{"formula": "Zr8NS2", "space_group": "C2/m", "property": "plasma frequency and Fermi velocity", "method": {"name": "r²SCAN", "program": "The DFT code and BoltzTraP2 26.3.1", "known_error": "In our tests on 28 metals, its plasma frequencies missed the measured ones by 13% in the median and were mostly too high, most of all in the magnets Fe and FeSn, at 1.7 and 2.6 times the measured."}, "notes": ["BoltzTraP2 interpolated the bands from 706 irreducible k-points. The sums over the Fermi surface are at 300 K, without spin–orbit coupling. The plasma frequency is Drude's, unscreened. All electrons are taken to have one mean free path λ, which isn't calculated. Correlations that make electrons heavier are left out."], "values": {"plasma_frequency_eV": 2.83, "rms_fermi_velocity_1e5_m_per_s": 2.55, "resistivity_times_mean_free_path_1e-16_ohm_m2": 16.9, "lowest_plasma_frequency_eV": 2.42, "highest_plasma_frequency_eV": 3.06, "resistivity_times_mean_free_path_along_best_axis_1e-16_ohm_m2": 14.5, "resistivity_times_mean_free_path_along_worst_axis_1e-16_ohm_m2": 21.9}, "structure": {"cell": {"a": 15.055, "b": 3.33, "c": 8.396, "beta": 99.21}, "sites": [["Zr", "4i", 0.0918, 0, 0.5443], ["Zr", "4i", 0.1543, 0, 0.0151], ["Zr", "4i", 0.2865, 0, 0.6745], ["Zr", "4i", 0.4883, 0, 0.8125], ["N", "2a", 0, 0, 0], ["S", "4i", 0.33, 0, 0.2219]], "relaxed_in": "r²SCAN", "starting_structure": "a calculated one from the Alexandria database"}, "ground_state": {"method": "r²SCAN", "program": "dft", "energy_above_hull_meV_per_atom": 67, "magnetic_order": "none"}, "notes_on_the_results": {"notes": ["The plasma frequency is 3.06 eV at 4° from the normal to the bc plane, 2.98 along b and 2.42 at 4° from c, with a root mean square of 2.83. On their own k-mesh, these sums have 0.90 states per eV and atom at the Fermi level.", "The resistivity times λ is 14.5 × 10⁻¹⁶ Ω m² at 4° from a, 16.0 along b and 21.9 at 4° from the normal to the ab plane, with a harmonic mean of 16.9."]}, "run_times": {"this_property": ["r²SCAN single point with band energies, 5 runs (11 atoms, 240 k-points): from 19 s (bands at 124 k-points) to 37 s (bands at 320 k-points) on 16 vCPUs (Intel Xeon), summing to 2.1 min.", "BoltzTraP2, band interpolation and Boltzmann transport, 3 runs (11 atoms, 8 bands): from 3 s (124 irreducible k-points) to 4 s (706 irreducible k-points) on 4 vCPUs (Intel Xeon), summing to 10 s.", "Together these used 35 vCPU-minutes."]}}